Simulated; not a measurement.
{"material": "amorphous Ga₀.₉La₀.₁O₁.₅ on 4H-SiC", "family": "amorphous insulators on GaN and silicon carbide", "design": {"channel": "4H-SiC", "host": "Ga", "guest": "La", "share": 0.1, "nitrogen": 0}, "what": "band alignment of amorphous Ga₀.₉La₀.₁O₁.₅ on 4H-SiC(0001)", "method": "The line-up is the mean of 10 stacks in r²SCAN, and the insulator's edges are the median of 6 vibrating cells in dielectric-dependent PBE0. All were quenched with the learned potential PET-MAD. The channel's edges are HSE06's, with spin–orbit coupling. The code is our DFT code, but for the channel's lattice and spin–orbit shift and the permittivity, which are VASP's. The interfaces are abrupt, with no interlayer. A stack has a gap if r²SCAN gives it over 0.3 eV at its one k-point. The others are averaged in, and the barriers are unsound if they are the majority. The optical permittivity is from r²SCAN in VASP.", "check_against_measurements": {"summary": "Barriers for holes were compared with 18 photoemission values from three groups, mostly of simple oxides on GaN. A change of insulator within one group's values was 0.63 eV off, against 1.03 eV for predicting no change, but among the metal oxides alone it was hardly better than predicting no change. Barriers for electrons failed the same check (1.6 eV off, no better than no change), and oxynitrides, the interface's own dipole and the other properties are unchecked.", "properties": {"barrier for holes": {"bar": "missed, with an error in a change of 0.63 eV, where 0.5 was allowed and predicting no change gives 1.03", "least_change_taken_as_resolved": "0.65 eV"}}, "failed": {"barrier for electrons": "an error in a change of 1.63 eV, against a bar of 0.50 and 1.60 for predicting no change"}}, "known_limit": "Against 12 measured cases on GaN and SiC, ten of this method's conduction edges were within about 0.8 eV, as often high as low. MgO's was about 3 eV too low, and that of an oxide of Al and Ti 1.5 eV too high. So a change in the barrier for electrons between insulators was no better than predicting none.", "caveats": ["By our own rule, a cell is partly crystallised if its cations' strongest Bragg peak is over half a perfect crystal's. Glassy ones have 0.15 to 0.4 of it, and some lie between.", "The hybrid's gaps of these glasses can miss those of real films by about 2 eV either way. Silica's is 9.9 eV against a measured 8.9 (Afanas'ev and Stesmans, 2000), and MgO's barriers on GaN are 2.3 eV for holes and 0.1 for electrons, against a measured 1.2 and 2.8 (Supardan and colleagues, 2019)."], "percent_of_stacks_with_a_gap": 100.0, "channel_gap_ev": 3.137, "values": {"electron_barrier_ev": -0.813, "hole_barrier_ev": 2.597, "insulator_gap_ev": 4.922, "density_g_cm3": 5.07, "optical_permittivity": 3.441}, "standard_errors_of_sampling": {"electron_barrier_ev": 0.09, "hole_barrier_ev": 0.093, "insulator_gap_ev": 0.047, "density_g_cm3": 0.055, "optical_permittivity": 0.04}, "partly_crystallised_but_counted_with_the_rest": {"stacks": "0 of 10", "cells_of_the_glass": "0 of 6"}, "definitions": "The barrier for holes is the channel's valence edge less the insulator's, and that for electrons is the insulator's conduction edge less the channel's. By our own rule, the glass's valence edge passes over one filled level for every 20 anions, which in oxides usually puts it 0.2 to 0.7 eV under the highest, and with nitrogen can put it further. Its conduction edge passes over up to as many empty levels that are spread over fewer than ten atoms.", "run_times": ["r²SCAN and HSE06 on the channel's crystal in our DFT code (8 atoms): 8 s on 16 vCPUs (Intel Xeon).", "melt, quench and vibrations of the glass with PET-MAD, 6 runs (120 atoms): 1,755 to 3,401 s each on 4 vCPUs (AMD EPYC, Intel Xeon).", "r²SCAN relaxation of the glass in our DFT code, 6 runs (120 atoms): 153 to 1,069 s each on 16 vCPUs (AMD EPYC, Intel Xeon).", "levels of the glass in our DFT code, once with HSE06 and twice with dielectric-dependent PBE0, 6 runs (120 atoms): 466 to 1,657 s each on 16 vCPUs (AMD EPYC, Intel Xeon).", "melt and quench of the insulator on the channel with PET-MAD, 10 runs (290 atoms): 1,065 to 2,016 s each on 16 vCPUs (AMD EPYC).", "r²SCAN relaxation of the stack in our DFT code, 10 runs (386 atoms): 234 to 537 s each on 16 vCPUs (Intel Xeon)."]}